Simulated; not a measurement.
{"series": "GaN with 8 X on cation sites and 8 Ti on cation sites, in a cell of 48 formula units, stress-free", "what_changes": "the element X", "about": "These values are gathered from the members' own records, and the series may have further members that aren't given here. A pair of members is compared in the methods that have both. The methods disagree on it if two put it in opposite orders, each by more than any stated margin, and it's otherwise too close to tell if one is within that margin. Signs are counted likewise. A percentage is null where the mean size is within the margin. Agreement between methods doesn't show that they're right.", "quantities": [{"quantity": "the rock salt phase's energy over the wurtzite phase's, in meV per formula unit", "methods_and_checks": ["DFT, from structures that the learned potential PET-MAD proposed. Each semilocal functional has its own relaxations, and any other method is a single point on those of r²SCAN+rVV10. Rock salt's cations are always quasi-random. The nearest checks against measurements follow, for r²SCAN+rVV10. The dopant's share past which rock salt is lower than wurtzite, against where it first appears in films: 33% off on 4 values (mark 25%). This missed our marks. It's 49% against 35 to 40% in AlScN, 37% against 58% in ZnMgO, and 19% against 30% in AlCrN."], "members": [{"member": "Mg", "r²SCAN+rVV10": 435.7, "r²SCAN": 490.1, "PBEsol": 410.1, "LDA": 403.4, "HSE06": 497.6}, {"member": "Ca", "note": "No value, as the rock salt phase distorted past our own limit of 0.40 Å rms."}, {"member": "Zn", "r²SCAN+rVV10": 574.1, "r²SCAN": 629.6, "PBEsol": 551.9, "LDA": 555.9, "HSE06": 636.9}, {"member": "Be", "r²SCAN+rVV10": 614.8, "r²SCAN": 654.6, "PBEsol": 581.0, "LDA": 585.8, "HSE06": 656.6}, {"member": "Sr", "note": "No value, as the wurtzite phase had 1 of its 24 columns turn over."}], "agreement": {"margin": 2.0, "all methods": {"on_each_member's_sign": {"agree": 3, "disagree": 0}, "on_each_pair's_order": {"agree": 3, "disagree": 0}}, "r²SCAN against r²SCAN+rVV10": {"on_each_member's_sign": {"agree": 3, "disagree": 0}, "on_each_pair's_order": {"agree": 3, "disagree": 0}, "mean_difference": 49.9, "mean_absolute_difference_as_percent_of_the_mean_size": 9.2, "mean_absolute_difference_in_changes_between_members_as_percent_of_their_mean_size": 8.8}, "PBEsol against r²SCAN+rVV10": {"on_each_member's_sign": {"agree": 3, "disagree": 0}, "on_each_pair's_order": {"agree": 3, "disagree": 0}, "mean_difference": -27.2, "mean_absolute_difference_as_percent_of_the_mean_size": 5.0, "mean_absolute_difference_in_changes_between_members_as_percent_of_their_mean_size": 6.5}, "LDA against r²SCAN+rVV10": {"on_each_member's_sign": {"agree": 3, "disagree": 0}, "on_each_pair's_order": {"agree": 3, "disagree": 0}, "mean_difference": -26.5, "mean_absolute_difference_as_percent_of_the_mean_size": 4.9, "mean_absolute_difference_in_changes_between_members_as_percent_of_their_mean_size": 7.9}, "HSE06 against r²SCAN+rVV10": {"on_each_member's_sign": {"agree": 3, "disagree": 0}, "on_each_pair's_order": {"agree": 3, "disagree": 0}, "mean_difference": 55.5, "mean_absolute_difference_as_percent_of_the_mean_size": 10.2, "mean_absolute_difference_in_changes_between_members_as_percent_of_their_mean_size": 11.7}}}, {"quantity": "the wurtzite phase's gap, in eV", "methods_and_checks": ["DFT, from structures that the learned potential PET-MAD proposed. Each semilocal functional has its own relaxations, and any other method is a single point on those of r²SCAN+rVV10. The gap counts a defect's level. The nearest checks against measurements follow. The HSE06 gap, against AlScN, AlBN, AlYN and ZnMgO films: 12% off on 13 values (mark 10%); the changes are 39% off; 7 of 8 go the right way. This missed our marks."], "members": [{"member": "Mg", "r²SCAN+rVV10": 1.85, "r²SCAN": 1.86, "PBEsol": 1.57, "LDA": 1.53, "HSE06": 2.75}, {"member": "Ca", "r²SCAN+rVV10": 1.74, "r²SCAN": 1.74, "PBEsol": 1.47, "LDA": 1.43, "HSE06": 2.61}, {"member": "Zn", "r²SCAN+rVV10": 1.57, "r²SCAN": 1.59, "PBEsol": 1.33, "LDA": 1.27, "HSE06": 2.47}, {"member": "Be", "r²SCAN+rVV10": 1.97, "r²SCAN": 1.99, "PBEsol": 1.68, "LDA": 1.64, "HSE06": 2.82}, {"member": "Sr", "note": "No value, as the wurtzite phase had 1 of its 24 columns turn over."}], "agreement": {"margin": 0.03, "all methods": {"on_each_member's_sign": {"agree": 4, "disagree": 0}, "on_each_pair's_order": {"agree": 6, "disagree": 0}}, "r²SCAN against r²SCAN+rVV10": {"on_each_member's_sign": {"agree": 4, "disagree": 0}, "on_each_pair's_order": {"agree": 6, "disagree": 0}, "mean_difference": 0.0125, "mean_absolute_difference_as_percent_of_the_mean_size": 0.7, "mean_absolute_difference_in_changes_between_members_as_percent_of_their_mean_size": 5.3}, "PBEsol against r²SCAN+rVV10": {"on_each_member's_sign": {"agree": 4, "disagree": 0}, "on_each_pair's_order": {"agree": 6, "disagree": 0}, "mean_difference": -0.27, "mean_absolute_difference_as_percent_of_the_mean_size": 15.1, "mean_absolute_difference_in_changes_between_members_as_percent_of_their_mean_size": 12.2}, "LDA against r²SCAN+rVV10": {"on_each_member's_sign": {"agree": 4, "disagree": 0}, "on_each_pair's_order": {"agree": 6, "disagree": 0}, "mean_difference": -0.315, "mean_absolute_difference_as_percent_of_the_mean_size": 17.7, "mean_absolute_difference_in_changes_between_members_as_percent_of_their_mean_size": 7.6}, "HSE06 against r²SCAN+rVV10": {"on_each_member's_sign": {"agree": 4, "disagree": 0}, "on_each_pair's_order": {"agree": 6, "disagree": 0}, "mean_difference": 0.88, "mean_absolute_difference_as_percent_of_the_mean_size": 49.4, "mean_absolute_difference_in_changes_between_members_as_percent_of_their_mean_size": 13.7}}}, {"quantity": "the barrier to uniform reversal by the layered hexagonal structure, in meV per formula unit", "methods_and_checks": ["DFT, from structures that the learned potential PET-MAD proposed. Each semilocal functional has its own relaxations, and any other method is a single point on those of r²SCAN+rVV10. A barrier is its top over the starting state, so it leaves out the larger climb from any lower structure on the way. Barriers have no measured values. The nearest checks against measurements follow, for r²SCAN+rVV10. The steepest slope of a uniform reversal's energy against its polarisation, in stress-free cells, against alloy films' coercive fields: 4.0 times as large on 9 values (mark 50%). This missed our marks. In clamped AlScN it's 6 times. Films switch by nuclei and moving walls. That slope's relative changes, against those of coercive fields: the changes are 39% off; 12 of 14 go the right way. This met our marks."], "members": [{"member": "Mg", "r²SCAN+rVV10": 248.5, "r²SCAN": 259.7, "PBEsol": 231.7, "LDA": 233.1, "HSE06": 259.6}, {"member": "Ca", "r²SCAN+rVV10": 270.3, "r²SCAN": 281.5, "PBEsol": 246.2, "LDA": 246.2, "HSE06": 284.6}, {"member": "Zn", "r²SCAN+rVV10": 305.4, "r²SCAN": 314.6, "PBEsol": 286.9, "LDA": 294.1, "HSE06": 312.6}, {"member": "Be", "r²SCAN+rVV10": 311.1, "r²SCAN": 316.0, "PBEsol": 290.8, "LDA": 298.9, "HSE06": 313.4}, {"member": "Sr", "note": "No value, as the wurtzite phase had 1 of its 24 columns turn over."}], "agreement": {"margin": 2.0, "all methods": {"on_each_member's_sign": {"agree": 4, "disagree": 0}, "on_each_pair's_order": {"agree": 5, "disagree": 0, "too_close_to_tell": 1}}, "r²SCAN against r²SCAN+rVV10": {"on_each_member's_sign": {"agree": 4, "disagree": 0}, "on_each_pair's_order": {"agree": 5, "disagree": 0, "too_close_to_tell": 1}, "mean_difference": 9.12, "mean_absolute_difference_as_percent_of_the_mean_size": 3.2, "mean_absolute_difference_in_changes_between_members_as_percent_of_their_mean_size": 9.4}, "PBEsol against r²SCAN+rVV10": {"on_each_member's_sign": {"agree": 4, "disagree": 0}, "on_each_pair's_order": {"agree": 6, "disagree": 0}, "mean_difference": -19.9, "mean_absolute_difference_as_percent_of_the_mean_size": 7.0, "mean_absolute_difference_in_changes_between_members_as_percent_of_their_mean_size": 10.6}, "LDA against r²SCAN+rVV10": {"on_each_member's_sign": {"agree": 4, "disagree": 0}, "on_each_pair's_order": {"agree": 6, "disagree": 0}, "mean_difference": -15.8, "mean_absolute_difference_as_percent_of_the_mean_size": 5.5, "mean_absolute_difference_in_changes_between_members_as_percent_of_their_mean_size": 18.7}, "HSE06 against r²SCAN+rVV10": {"on_each_member's_sign": {"agree": 4, "disagree": 0}, "on_each_pair's_order": {"agree": 5, "disagree": 0, "too_close_to_tell": 1}, "mean_difference": 8.73, "mean_absolute_difference_as_percent_of_the_mean_size": 3.1, "mean_absolute_difference_in_changes_between_members_as_percent_of_their_mean_size": 17.9}}}, {"quantity": "the barrier on the lowest free path found, in meV per formula unit", "methods_and_checks": ["DFT, from structures that the learned potential PET-MAD proposed. Each semilocal functional has its own relaxations, and any other method is a single point on those of r²SCAN+rVV10. A barrier is its top over the starting state, so it leaves out the larger climb from any lower structure on the way. On a free path the rows of atoms needn't reverse in step, so its barrier depends on the cell's size. The main method is r²SCAN+rVV10. The other methods have only the saddle that is highest in the main one. Barriers have no measured values. The nearest checks against measurements follow, for r²SCAN+rVV10. The steepest slope of a uniform reversal's energy against its polarisation, in stress-free cells, against alloy films' coercive fields: 4.0 times as large on 9 values (mark 50%). This missed our marks. In clamped AlScN it's 6 times. Films switch by nuclei and moving walls. That slope's relative changes, against those of coercive fields: the changes are 39% off; 12 of 14 go the right way. This met our marks."]}, {"quantity": "the polarisation that reverses by the layered hexagonal structure, in μC/cm²", "methods_and_checks": ["DFT, from structures that the learned potential PET-MAD proposed. Each semilocal functional has its own relaxations, and any other method is a single point on those of r²SCAN+rVV10. The nearest checks against measurements follow, for r²SCAN+rVV10. The polarisation, against the remanent one of AlScN, AlBN, AlYN, AlGdN, GaScN and ZnMgO films: 7% off on 15 values (mark 10%); the changes are 37% off; 6 of 6 go the right way. This met our marks."], "members": [{"member": "Mg", "r²SCAN+rVV10": 127.3, "r²SCAN": 126.9, "PBEsol": 127.0, "LDA": 129.4}, {"member": "Ca", "r²SCAN+rVV10": 120.6, "r²SCAN": 120.2, "PBEsol": 120.5, "LDA": 122.6}, {"member": "Zn", "r²SCAN+rVV10": 130.1, "r²SCAN": 129.6, "PBEsol": 130.0, "LDA": 132.6}, {"member": "Be", "r²SCAN+rVV10": 134.1, "r²SCAN": 133.6, "PBEsol": 133.9, "LDA": 136.3}, {"member": "Sr", "note": "No value, as the wurtzite phase had 1 of its 24 columns turn over."}], "agreement": {"margin": 0.3, "all methods": {"on_each_member's_sign": {"agree": 4, "disagree": 0}, "on_each_pair's_order": {"agree": 6, "disagree": 0}}, "r²SCAN against r²SCAN+rVV10": {"on_each_member's_sign": {"agree": 4, "disagree": 0}, "on_each_pair's_order": {"agree": 6, "disagree": 0}, "mean_difference": -0.45, "mean_absolute_difference_as_percent_of_the_mean_size": 0.4, "mean_absolute_difference_in_changes_between_members_as_percent_of_their_mean_size": 0.9}, "PBEsol against r²SCAN+rVV10": {"on_each_member's_sign": {"agree": 4, "disagree": 0}, "on_each_pair's_order": {"agree": 6, "disagree": 0}, "mean_difference": -0.175, "mean_absolute_difference_as_percent_of_the_mean_size": 0.1, "mean_absolute_difference_in_changes_between_members_as_percent_of_their_mean_size": 1.6}, "LDA against r²SCAN+rVV10": {"on_each_member's_sign": {"agree": 4, "disagree": 0}, "on_each_pair's_order": {"agree": 6, "disagree": 0}, "mean_difference": 2.2, "mean_absolute_difference_as_percent_of_the_mean_size": 1.7, "mean_absolute_difference_in_changes_between_members_as_percent_of_their_mean_size": 3.7}}}]}